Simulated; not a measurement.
{"formula": "BaB2O3(OH)2", "space_group": "P2/c", "property": "elastic stiffness", "method": {"name": "r²SCAN, from the stresses under strains of about 1% with the atoms relaxed, at 0 K", "program": "dft", "known_error": "In our tests of r²SCAN on semiconductors and insulators without moments, the bulk modulus was typically 6% from the measured one (167 crystals), and the shear modulus 4%, mostly too high (57)."}, "notes": ["The constants are the independent ones, in Voigt's notation, with x along a and y in the plane of a and b.", "The first three moduli are a polycrystal's, as Hill's means of Reuss's and Voigt's bounds, and they give the sound speeds and the Debye temperature. The hydrostatic bulk modulus is a single crystal's, in the limit of zero pressure. The minimum conductivity is Cahill's estimate of what vibrations alone would carry in the same solid fully disordered, at high temperature, and isn't the crystal's.", "An elastically stable crystal can still have unstable vibrations.", "The remaining notes are on the crystal's structure and ground state.", "The gap in r²SCAN is typically 20 to 30% too narrow, by our tests."], "structure": {"cell": {"a": 6.975, "b": 7.158, "c": 11.878, "beta": 91.01}, "sites": [["Ba", "2e", 0, 0.1262, 0.25], ["Ba", "4g", 0.318, 0.2753, 0.553], ["H", "4g", 0.1179, 0.3822, 0.0915], ["H", "4g", 0.3615, 0.0548, 0.8802], ["H", "4g", 0.3544, 0.1143, 0.1058], ["B", "2e", 0, 0.6388, 0.25], ["B", "2f", 0.5, 0.1891, 0.25], ["B", "4g", 0.1758, 0.2627, 0.9338], ["B", "4g", 0.3367, 0.4982, 0.3019], ["O", "2f", 0.5, 0.5928, 0.25], ["O", "4g", 0.0352, 0.2337, 0.8456], ["O", "4g", 0.0737, 0.2807, 0.0431], ["O", "4g", 0.1661, 0.4822, 0.7273], ["O", "4g", 0.2922, 0.084, 0.948], ["O", "4g", 0.3013, 0.42, 0.9151], ["O", "4g", 0.3829, 0.0564, 0.178], ["O", "4g", 0.3784, 0.2985, 0.3222]], "relaxed_in": "r²SCAN", "starting_structure": "a measured one from the Crystallography Open Database"}, "values": {"bulk_modulus_GPa": 92.6, "shear_modulus_GPa": 43.6, "young_modulus_GPa": 113, "poisson_ratio": 0.3, "elastically_stable": true, "elastic_constants_GPa": {"C11": 203, "C12": 50.7, "C13": 58.0, "C22": 138, "C23": 66.2, "C33": 151, "C44": 37.4, "C55": 48.4, "C66": 36.3, "C15": -3.4, "C25": -12.8, "C35": 3.6, "C46": -8.1}, "density_g_per_cm3": 4.05, "hydrostatic_bulk_modulus_GPa": 91.6, "bulk_modulus_bounds_GPa": [91.6, 93.6], "shear_modulus_bounds_GPa": [41.5, 45.6], "universal_anisotropy_index": 0.51, "bulk_over_shear_modulus": 2.12, "young_moduli_along_x_y_z_GPa": [175, 102, 111], "linear_compressibilities_along_x_y_z_per_TPa": [2.78, 4.66, 3.48], "longitudinal_sound_speed_km_per_s": 6.1, "transverse_sound_speed_km_per_s": 3.28, "mean_sound_speed_km_per_s": 3.66, "debye_temperature_K": 508, "minimum_lattice_thermal_conductivity_W_per_m_K": 1.5}, "measured": ["Measured on BaB2O4(H2O) (phase not stated): density 3.3 g/cm³ (298 K)."], "ground_state": {"method": "r²SCAN", "program": "dft", "energy_above_hull_meV_per_atom": 0, "magnetic_order": "none"}, "run_times": {"this_property": ["r²SCAN relaxation in a fixed cell for the elastic constants, 9 runs (60 atoms, 36 k-points): from 29 s (7 steps) to 78 s (8 steps) on 16 vCPUs, summing to 7.3 min."]}}